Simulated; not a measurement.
{"formula": "Nb8RhSi2Sb4", "space_group": "I-42m", "property": "electric field gradients and quadrupole couplings", "method": {"name": "r²SCAN", "program": "dft", "known_error": "In our tests on 74 crystals, 83 quadrupole couplings of various elements lay typically 10% from the measured ones, and within 25% four times in five, though small ones can be far off."}, "notes": ["The gradients are for atoms at rest. Vzz is the tensor's principal value of largest size. A coupling is the size of eQVzz/h, for the isotope's tabulated quadrupole moment Q (Stone, IAEA, INDC(NDS)-0833, 2021).", "Spin–orbit coupling is left out, which can move the gradients at and beside Sb. In our tests it moved some heavy elements' by next to nothing, and Bi's in Bi₂Se₃ by over half."], "caution": "Some of these results are doubtful; see the notes after them.", "structure": {"cell": {"a": 10.441, "c": 4.99}, "sites": [["Nb", "16j", 0.0823, 0.2935, 0.2432], ["Rh", "2a", 0, 0, 0], ["Si", "4c", 0, 0.5, 0], ["Sb", "8i", 0.1484, 0.1484, 0.7234]], "relaxed_in": "r²SCAN", "starting_structure": "a calculated one, made by putting other elements into a structure from the Materials Project or the Crystallography Open Database and relaxing it with the learned potential PET-OMat"}, "values": {"sites": {"Nb": {"Vzz_1e21_V_per_m2": 4.32, "asymmetry": 0.84, "isotope": "93Nb", "quadrupole_coupling_size_MHz": 33.5, "highest_NQR_line_MHz": 5.24}, "Rh": {"Vzz_1e21_V_per_m2": -3.28, "asymmetry": 0.0}, "Si": {"Vzz_1e21_V_per_m2": 3.6, "asymmetry": 0.21}, "Sb": {"Vzz_1e21_V_per_m2": 6.78, "asymmetry": 0.44, "Vzz_axis": "at 77° to its shortest bond (to Rh)", "isotope": "121Sb", "quadrupole_coupling_size_MHz": 89.0, "highest_NQR_line_MHz": 25.8}}}, "ground_state": {"method": "r²SCAN", "program": "dft", "energy_above_hull_meV_per_atom": 18, "magnetic_order": "none"}, "notes_on_the_results": {"notes": ["By Löwdin's projections, Sb's p orbital along the axis of Vzz holds 1.16 electrons, and the two across it 1.18 each on average. These counts move charge from anions to cations, so they compare only between sites with like neighbours, and to about 0.03 electron. In our tests an imbalance of under 0.2 electron followed the gradient poorly.", "At Nb, Rh and Si, a coarser mesh of k-points may change the gradient by up to a quarter, or by 0.04 × 10²¹ V/m² where it is small.", "Where the asymmetry is near 1, Vzz's sign and axis say little."]}, "run_times": {"this_property": ["r²SCAN single point with electric field gradients (15 atoms, 648 k-points): 13 s on 16 vCPUs (AMD EPYC).", "r²SCAN single point with electric field gradients (15 atoms, 320 k-points): 62 s on 4 vCPUs (Intel Xeon).", "r²SCAN single point (15 atoms, 320 k-points): 73 s on 4 vCPUs (Intel Xeon).", "Together these used 12 vCPU-minutes."]}}